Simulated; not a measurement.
{"formula": "C5H5N5O", "space_group": "P2_1/c", "property": "refractive index and optical absorption", "method": {"name": "r²SCAN+rVV10 by independent particles, moved to HSE06's gap, without excitons, local fields, phonons or spin–orbit coupling", "program": "dft", "known_error": "In our tests on three crystals of molecules or rare-gas atoms the refractive index was 6 to 9% too high, partly because their relaxed cells are denser than the measured ones."}, "notes": ["The onsets rest on HSE06's gap, which is too narrow in such crystals, and leave out excitons, which lower a real edge and so take back much of that error, or reverse it. In our two tests, that gap lay 0.3 and 0.4 eV above the measured edge of absorption.", "Coordinates of k are in the reciprocal axes of the conventional cell.", "The remaining notes are on the crystal's structure and ground state.", "In a crystal of molecules, the gap in r²SCAN+rVV10 was typically 35 to 45% narrower than by G₀W₀ in our tests."], "values": {"refractive_index_at_long_wavelengths": 1.83, "electronic_permittivity": 3.34, "refractive_index_at_589_nm": 1.88, "refractive_index_at_589_nm_by_polarisation": {"at 32° from a": 1.85, "along b": 1.86, "at 12° from c": 1.93}, "birefringence_at_long_wavelengths": 0.092, "birefringence_at_589_nm": 0.087, "abbe_number": 21, "onset_of_direct_absorption_at_1_per_μm_eV": 4.35, "onset_above_band_gap_eV": 0.02, "onset_of_direct_absorption_at_10_per_μm_eV": 4.43, "direct_absorption_at_589_nm_per_μm": 0, "efficiency_of_an_ideal_solar_cell_0.5_μm_thick_by_direct_absorption_percent": 0.0}, "structure": {"cell": {"a": 4.979, "b": 8.899, "c": 14.065, "beta": 110.48}, "sites": [["C", "4e", 0.0257, 0.2408, 0.4368], ["C", "4e", 0.0773, 0.7219, 0.4098], ["C", "4e", 0.1233, 0.1681, 0.635], ["C", "4e", 0.2615, 0.6039, 0.6572], ["C", "4e", 0.2783, 0.0938, 0.5817], ["H", "4e", 0.1574, 0.1372, 0.7126], ["H", "4e", 0.1985, 0.6718, 0.2917], ["H", "4e", 0.3404, 0.0855, 0.4412], ["H", "4e", 0.3766, 0.5674, 0.4039], ["H", "4e", 0.3739, 0.5376, 0.7239], ["O", "4e", 0.4573, -0.009, 0.6183], ["N", "4e", 0.0622, 0.7082, 0.6575], ["N", "4e", 0.1187, 0.6893, 0.5096], ["N", "4e", 0.2247, 0.1371, 0.4818], ["N", "4e", 0.2318, 0.6466, 0.3655], ["N", "4e", 0.3064, 0.5872, 0.5707]], "relaxed_in": "r²SCAN+rVV10", "starting_structure": "a measured one from the Crystallography Open Database"}, "ground_state": {"method": "r²SCAN+rVV10", "program": "dft", "energy_above_hull_meV_per_atom": 152, "magnetic_order": "none"}, "notes_on_the_results": {"notes": ["Every transition is moved up by 0.80 eV, which makes the least direct gap 4.33 eV, as in HSE06. That is also its band gap.", "The transition across r²SCAN+rVV10's least direct gap, at the zone-boundary point k = (0.5, 0, 0), is forbidden or nearly so: its Kane energy 2|p|²/m is under 0.01 eV. The first transition at that point whose mean Kane energy is 1 eV or more lies 0.08 eV higher. But absorption is strong just above that gap, so the transition across the least direct gap doesn't describe the edge.", "Some polarisation reaches 1 per μm at 4.33 eV, and at 4.45 eV all of them do, a spread of 0.12 eV. The first polarisation lies at 31° from a and the last at 11° from c, 89° apart.", "Up to 11 eV, the mean ε₂, smoothed by 0.1 eV, has 5 peaks, of which the lowest in energy and the most prominent are 3.3 at 4.8 eV, 4.5 at 5.5 eV, 2.2 at 7.0 eV and 1.9 at 8.6 eV."]}, "run_times": {"this_property": ["HSE06 single point with band energies (64 atoms, 18 k-points, bands at 6 k-points): 63 s on 32 vCPUs (Intel Xeon).", "r²SCAN+rVV10 single point with independent-particle optics (64 atoms, 36 k-points, 18-point k-mesh for the optics, 259 bands, k·p interpolation between the k-points): 53 s on 16 vCPUs (Intel Xeon).", "r²SCAN+rVV10 single point with independent-particle optics (64 atoms, 36 k-points, 1 k-point for the optics, 94 empty bands): 38 s on 16 vCPUs (Intel Xeon).", "Together these used 58 vCPU-minutes."]}}